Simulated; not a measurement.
{"film": "amorphous In–Ga–Zn oxide (In:Ga:Zn = 2:3:1)", "defect": "an oxygen vacancy", "method": "Plane-wave PAW DFT in VASP 6.6.1, with the potentials In_d, Ga_d_GW, Zn, O and H, at 450 eV, in a periodic amorphous cell of about 72 metal atoms, made self-consistent at the one k-point (¼, ¼, ¼). Each run begins with a rough one in PBEsol, which in a charged cell gives a BRMIX warning, as it starts from neutral atoms. Every run is a single point at a structure that r²SCAN relaxed in our DFT code, in a cell that a learned potential had quenched. A defect's structure is a minimum from a search about one site. It needn't be the lowest there, nor its charge the stable one. The cell has one defect for about 100 O, and a uniform background cancels any charge. Its O are matched to the perfect film's by the least movement, which also names any vacant site, and a distance from the defect is from the nearest of that site and its H. r²SCAN and LAK are meta-GGAs, and HSE06 is a screened hybrid. A quadrupole coupling, as NMR sees it, is C_Q = eQV_zz/h, where V_zz is the largest principal value in size of the electric field gradient at the nucleus, with the atoms at rest and no spin. η is that tensor's asymmetry, from 0 to 1, and near 1 the sign of C_Q means little. Q is 2.85783 for ²H, −25.58 for ¹⁷O, 772 for ¹¹⁵In, 107 for ⁷¹Ga and 122 for ⁶⁷Zn, in mb (Pyykkö, Mol. Phys. 116, 1328, 2018), the last good to 8%. The cores are frozen, so their polarisation is left out. The atoms described are any H, any hydroxyl's O, the nearest metal to any H on metal and, where electrons are trapped, the nearby metal or pair of metals whose spheres gain most s electrons in r²SCAN. Beside an H, those must also match the metals that hold the electrons in our DFT code. If that leaves no O or no metal, the most changed one is added, which is that within 4 Å whose 1s level the defect moves most, up or down. In, Ga and Zn count as bonded to O within 2.65, 2.35 and 2.5 Å, and to H within 2.45, 2.2 and 2.25, and H to O within 1.3.", "film's_making": "The film is modelled by 8 cubic, periodic and stoichiometric cells of 174 atoms, with no surface and no hydrogen of their own. A learned potential cooled each from a melt, at 10 K/ps from 1,900 to 700 K, at no pressure. r²SCAN relaxed the cells to zero pressure, though a cube keeps a shear stress of about 1 GPa, and aged them: it put a vacancy (neutral, and +2) or a proton at each O, or a hydride beside each metal atom, relaxed, undid that and relaxed again, and kept any form that was over 0.04 eV lower with no O–O or metal–metal bond. A wider search can still find lower ones. A sputtered or ALD film isn't made so, and its structure may differ.", "known_errors": "Against PySCF's r²SCAN with all electrons in 11 small molecules, the gradients at In, Ga and Zn were on average 10 to 12% too small with the usual potentials, and 2 to 4% with semicore ones, which free the next s and p shells. With either they were about 4% too small at O, and 3% too large at H. In four cells of amorphous InGaZnO₄, semicore potentials raised In's by 10%, Ga's by 9% and Zn's by 4%. No value here is corrected for that. In five defects' cells with the usual potentials, a cutoff of 600 eV or four k-points moved an element's in r²SCAN by under 1% on average. No larger cell was tried, and no second code has repeated a film.", "lab_check": "Against seven measured couplings of Zn, Ga and O in crystalline oxides and hydroxides, r²SCAN's median miss was 20%, which misses our bar of 15%, LAK's 20% and HSE06's 18%. r²SCAN's were 20 to 26% too small at three Ga, 43% at the one Zn, and up to 17% too large at three O. With semicore potentials, which we tried afterwards, its median miss was 18%. We found none at In or H, or in a film.", "series": "Quadrupole couplings: oxygen vacancies in amorphous In–Ga–Zn oxide (In:Ga:Zn = 2:3:1)", "cell": {"name": "cell 7, site 93", "atoms_with_no_defect": "In24 Ga36 Zn12 O102", "side_Å": 12.98, "film's_density_g/cm³": 5.81}, "charge": "0", "metals_about_the_vacant_site_in_the_perfect_film": "In3", "atoms_within_4_Å_of_the_defect_or_described_below,_by_their_numbers_in_this_cell,_xyz_in_Å": "the vacant site: 0.00 0.00 0.00; In 10: 1.08 0.95 -0.06; In 0: 0.62 -1.65 -1.11; In 3: -2.10 0.06 -0.69; O 128: -1.12 -1.08 -2.20; O 146: -2.29 -1.13 0.96; O 165: 2.05 1.09 1.76; O 142: 2.64 0.35 -1.40; O 166: 0.18 -1.67 2.49; O 118: -2.25 2.02 0.02; O 141: 0.57 2.99 -0.50; Ga 58: -1.20 -2.47 1.54; O 150: -0.52 -3.14 -0.03; Zn 69: 1.10 0.00 3.08; O 102: 2.43 -2.26 -0.17; O 81: 0.53 1.48 -3.08; Ga 56: -1.26 3.26 -0.84; O 169: -1.77 1.76 2.92", "nuclei": [{"nucleus": "¹⁷O of atom 128", "is": "the most changed O within 4 Å", "neighbours_(and_how_many_O_each_metal_has)": "Ga at 1.83 Å (4 O), In at 2.12 Å (4 O), In at 2.13 Å (4 O)", "from_the_defect_Å": 2.69, "in_the_perfect_film": "Ga at 1.81 Å (4 O), In at 2.11 Å (5 O), In at 2.18 Å (5 O)", "moved_from_there_Å": 0.11, "in_the_perfect_film_in_r²SCAN": {"C_Q_MHz": 4.6, "η": 0.71}, "C_Q_MHz": {"r²SCAN": 5.36, "LAK": 4.91, "HSE06": 5.59}, "η": {"r²SCAN": 0.6, "LAK": 0.64, "HSE06": 0.61}}, {"nucleus": "¹¹⁵In of atom 10", "is": "a metal with a share of the trapped electrons", "neighbours": "O at 2.06, 2.14 and 2.15 Å; nearest metal In at 2.84 Å", "from_the_defect_Å": 1.44, "in_the_perfect_film": "O at 2.02, 2.05, 2.07 and 2.08 Å; nearest metal Ga at 3.19 Å", "moved_from_there_Å": 0.6, "s_electrons_gained_in_r²SCAN": 0.13, "in_the_perfect_film_in_r²SCAN": {"C_Q_MHz": -115, "η": 0.93}, "C_Q_MHz": {"r²SCAN": -195, "LAK": -209, "HSE06": -210}, "η": {"r²SCAN": 0.09, "LAK": 0.07, "HSE06": 0.08}}, {"nucleus": "¹¹⁵In of atom 0", "is": "a metal with a share of the trapped electrons", "neighbours": "O at 2.12, 2.13, 2.15 and 2.16 Å; nearest metal In at 2.84 Å", "from_the_defect_Å": 2.08, "in_the_perfect_film": "O at 2.08, 2.11, 2.13, 2.15 and 2.18 Å; nearest metal In at 3.18 Å", "moved_from_there_Å": 0.02, "s_electrons_gained_in_r²SCAN": 0.06, "in_the_perfect_film_in_r²SCAN": {"C_Q_MHz": 251, "η": 0.53}, "C_Q_MHz": {"r²SCAN": -166, "LAK": -160, "HSE06": -173}, "η": {"r²SCAN": 0.72, "LAK": 0.82, "HSE06": 0.75}}], "other_atoms_within_4_Å": {"columns": "the atom (and its neighbours), its distance from the defect in Å, C_Q in MHz in the perfect film in r²SCAN, the same here in r²SCAN, LAK and HSE06, and η here in r²SCAN", "rows": ["In 3 (4 O, was 5 O) 2.21 109 124 119 129 0.71", "O 146 (InGaZn) 2.73 5.13 5.37 4.89 5.62 0.43", "O 165 (In2Zn) 2.91 4.80 5.11 4.77 5.32 0.84", "O 142 (InGaZn) 3.01 2.98 2.60 2.35 2.76 0.12", "O 166 (Ga2Zn) 3.01 5.79 5.72 5.47 5.86 0.11", "O 118 (In2Ga) 3.02 6.21 6.26 5.83 6.52 0.23", "O 141 (InGa2, was In2Ga2) 3.09 4.58 4.78 4.49 4.95 0.40", "Ga 58 (4 O) 3.15 14.9 -14.7 -14.5 -15.3 0.56", "O 150 (InGa2) 3.18 5.78 6.01 5.64 6.20 0.16", "Zn 69 (4 O) 3.27 25.2 26.1 26.6 26.4 0.68", "O 102 (In3Zn) 3.33 -2.46 -2.50 -2.30 -2.68 0.41", "O 81 (InGa2) 3.45 4.35 4.15 3.95 4.30 0.89", "Ga 56 (4 O) 3.60 -17.3 -13.7 -13.7 -14.3 0.57", "O 169 (InGa2) 3.84 -5.47 5.33 -5.06 5.49 0.99"]}, "run_times": ["r²SCAN ground state, with core levels and field gradients, in VASP, 2 runs (173 to 174 atoms): 619 to 748 s each on 16 vCPUs (AMD EPYC, Intel Xeon).", "LAK ground state, with core levels and field gradients, in VASP (173 atoms): 850 s on 16 vCPUs (AMD EPYC).", "HSE06 ground state, with core levels and field gradients, in VASP (173 atoms): 2,492 s on 16 vCPUs (AMD EPYC)."]}